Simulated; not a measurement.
{"property": "capture of carriers at a defect's level", "host": "wurtzite AlN", "formula": "AlN", "space_group": "P6_3mc", "defect": "O on a site of N next to Zr on a site of Al", "symbol": "O_N–Zr_Al", "level": "(0/-1)", "series": ["Capture at the levels of O_N–Zr_Al in wurtzite AlN", "Capture at the (0/-1) level of O_N in wurtzite AlN, alone and with a neighbouring defect", "Capture at the (0/-1) level of Zr_Al in wurtzite AlN, alone and with a neighbouring defect"], "method": "Every value is calculated by DFT, and not measured, in our plane-wave PAW DFT code. Each is under its method's name: the screened hybrid HSE06; DD-r²SCAN, which is r²SCAN with a share of 1/ε∞ = 0.236 of unscreened exact exchange; the middle-range hybrid HISS; or plain r²SCAN, whose gap is too narrow. The cell has 160 sites, on r²SCAN's lattice, with one mean-value k-point and smooth cutoffs centred on 510 eV (HSE06 and HISS) and 540 eV (DD-r²SCAN and r²SCAN). Each charge's start came from a search of many sites, shapes and spins in r²SCAN and HSE06, on an earlier build. HSE06 relaxed those starts. To find two states that a downhill path joins, one charge's structure is then given the other charge and relaxed. Each method relaxed both states at those spins, and followed each along the line through the minima, with closed shells kept unpolarised. Lower electronic states were searched for at both minima's structures, and not at the other points. The points take a looser SCF tolerance than the default, which moved a test's energy by under 0.2 meV. Where the carrier leaves its orbital on the defect, the difference of the two curves is extended as a straight line. Levels have Kumagai and Oba's correction (Phys. Rev. B 89, 195205), and count from that method's own band edges. The ions beyond the cell are added, as a second vibration that a point charge displaces, to the relaxation energies, Huang–Rhys factors, light, barriers and cross-sections. Cross-sections follow Alkauskas, Yan and Van de Walle (Phys. Rev. B 90, 075202), on each method's anharmonic curves. All take HSE06's electron–phonon coupling with the bands within 26 meV of the edge, uncorrected for the cell's charge, and a point charge's Sommerfeld factor at HSE06's harmonic mean mass. That analysis is by our own code. There is no spin–orbit coupling, dispersion term, vibrational entropy or narrowing of the gap by vibrations.", "lab_check": {"result": "This kind missed most of the marks that were set before it was compared with measurements. Only its levels passed. The figures are HSE06's, mostly for Si, Ge and GaN, and no gate oxide or silicon nitride was checked.", "levels": "Passed in HSE06 and DD-r²SCAN, and missed in the other two. 55 of 57 were found, and missed by 0.13 eV on average (10% of the gap), and by up to 0.67. DD-r²SCAN's missed by 0.13, HISS's by 0.18 and r²SCAN's by 0.28. Differences within a host missed by 0.14 eV, which is 90% of their mean size, though those over 0.2 eV had the right sign in 93% of pairs. The only three in oxides (Ga₂O₃ and ZnO) were all about 0.4 eV too shallow (34 to 71% of their depth). HSE06's gaps of GaN and AlN are 8% too narrow, and the other hybrids' 5 to 16% too wide. Oxides' gaps may be further off.", "relaxation_energies": "Missed. 20 were too large by 0.17 eV on average (53% of the measured mean), as an offset and not a factor, and the other hybrids' were larger still. In GaN about 0.07 eV of that comes from how the measured ones are defined. Changes within a host were good to 28%, and those over 0.1 eV had the right sign in 96% of pairs. Ten phonon energies were 37% too low, largely as they leave out the ions beyond the cell.", "light": "Missed. All 16 energies were too low, by 0.45 eV on average (17%; DD-r²SCAN's missed by 12% and HISS's by 11%) and by up to 1.3 in ZnO, though changes over 0.2 eV within a host all had the right sign. Ten widths in GaN were within 11% on average, but their order was unreliable.", "cross_sections": "Missed badly. 30 of 44 got a value. The 16 that release under three times their relaxation energy were off by a median factor of 10, and by up to 10⁵. The other 14 were off by a median factor of about 6,000, and by up to 10¹⁰ or more, nearly all too low, as were all 7 at attractive centres.", "barriers": "Missed. The cross-sections' own had a value for only 11, which missed by 0.02 eV on average, or as much as their size. Of the 16 classical barriers on the curves, 8 were under 0.1 eV, and the rest were 0.12 to 2.3 eV. So a high barrier or a small cross-section here doesn't show that the real capture is slow."}, "known_error": "A random sample, of 69 levels of 25 defects, was repeated in HSE06 in a cell about twice as large, at one k-point. In gaps over 2 eV the levels moved by 0.3% of the gap on average, the relaxation energies by 1.5% of their mean and the barriers by 5% of theirs. In narrower gaps those were 1.3%, 7% and 27%, the last mostly in a few cases. Cross-sections typically moved under twofold, but at worst by over 10⁵ (in Ge). By the later, fuller set of those repeats, about one in nine distances between the minima, and one in seven Huang–Rhys factors, moved by 10% or more. Searching 26 crossings in all coordinates changed their barriers by about 20% of their mean, and lowered 5 by over 0.1 eV. In a small cell, VASP's HSE06 repeated 172 sums of the two relaxation energies to 0.3% of their mean in the wider gaps, and to 0.5% in the narrower. In one more it ended in another electronic state, and was 55% higher. A barrier that rests on an extended curve is rough. Searching 61 defects again, with three times the random moves, found a lower state at 7 of their 183 stable charges (4%).", "definitions": "Q is the mass-weighted distance along the straight line from the higher charge's minimum (x = 0) to the lower's (x = 1). A charge's relaxation energy is its energy at the other's structure above its own minimum. Its phonon energy is from the cell's curvature along Q about that minimum, and its Huang–Rhys factor counts the phonons in its relaxation. A barrier on the curves is the least classical energy at which the two states meet, with the carrier at its band's edge. Tunnelling or a crossing off the line can make a real activation energy far lower, and a repulsive centre's field adds to it. Marcus's is (released − λ)²/4λ, for the mean relaxation energy λ, where the two are within twofold. A capture is inverted if it releases more than the final charge's relaxation energy. Light's energies are vertical ones, between the level and that band's edge. They're given where they lie in the gap and both charges keep the carrier on the defect, and don't show that it glows. A width is at half height, for a Gaussian. It takes one vibration along the line for all those in the cell, and so is narrower than they would give wherever soft and stiff ones both take part. A cross-section is for direct capture by many phonons alone, into one final structure, and is the coefficient over √(3kT/m), with the density-of-states mass. It leaves out capture through excited or hydrogen-like states, other vibrations, Auger capture and light, so a real one can be far larger. The carrier is taken to be in its band, though many oxides trap holes by themselves. A host's atom between the sites, with an empty site beside it, has sometimes just swung aside by about 1 Å, with its bonds whole. A small v is a vacancy.", "notes_with_values_in_HSE06_unless_they_name_another_method": ["Some of these results are doubtful; see the notes after them."], "band_gap_eV": {"HSE06": 5.59, "DD-r²SCAN": 6.65, "HISS": 6.62, "r²SCAN": 4.91}, "level_above_valence_band_eV": {"HSE06": 4.69, "DD-r²SCAN": 5.3, "HISS": 5.29, "r²SCAN": 4.2}, "distance_between_the_minima_u½Å": {"HSE06": 4.78, "DD-r²SCAN": 4.71, "HISS": 4.93, "r²SCAN": 4.56}, "longest_move_of_an_atom_Å": {"HSE06": 1.02, "DD-r²SCAN": 1.0, "HISS": 1.04, "r²SCAN": 0.98}, "part_of_each_relaxation_energy_from_ions_beyond_the_cell_eV": 0.2, "states": [{"charge": 0, "net_spin_μB": 2, "structure_in_HSE06": "One Zr lies 0.35 Å from a 4-fold site of Al, with 4 N at 2.10 to 2.69 Å and 1 O at 2.20 Å. One O lies 0.46 Å from a 4-fold site of N, with 3 Al at 1.82 to 1.97 Å and 1 Zr at 2.20 Å. Those two atoms are 2.20 Å apart.", "relaxation_energy_eV": {"HSE06": 1.33, "DD-r²SCAN": 1.34, "HISS": 1.38, "r²SCAN": 1.31}, "phonon_energy_meV": {"HSE06": 42, "DD-r²SCAN": 41, "HISS": 44, "r²SCAN": 40}, "Huang_Rhys_factor": {"HSE06": 29.0, "DD-r²SCAN": 30.0, "HISS": 29.0, "r²SCAN": 30.0}}, {"charge": -1, "net_spin_μB": 1, "structure_in_HSE06": "One Zr lies 0.38 Å from a 4-fold site of Al, with 1 O at 2.11 Å, 4 N at 2.11 to 2.79 Å and 1 Al at 2.69 Å. One O lies between the sites, with 3 Al at 1.78 to 1.96 Å and 1 Zr at 2.11 Å. A 4-fold site of N is empty, 1.64 Å from the Zr and 1.08 Å from the O. Those two atoms are 2.11 Å apart.", "relaxation_energy_eV": {"HSE06": 1.25, "DD-r²SCAN": 1.26, "HISS": 1.4, "r²SCAN": 1.1}, "phonon_energy_meV": {"HSE06": 53, "DD-r²SCAN": 54, "HISS": 54, "r²SCAN": 53}, "Huang_Rhys_factor": {"HSE06": 21.0, "DD-r²SCAN": 21.0, "HISS": 24.0, "r²SCAN": 19.0}}], "electron_capture": {"reaction": "O_N–Zr_Al(0) + e⁻ → O_N–Zr_Al(-1)", "centre": "neutral", "energy_released_eV": {"HSE06": 0.91, "DD-r²SCAN": 1.34, "HISS": 1.32, "r²SCAN": 0.7}, "barrier_on_the_curves_eV": {"DD-r²SCAN": 0.01, "HISS": 0.01}, "Marcus's_barrier_eV": {"HSE06": 0.03, "DD-r²SCAN": 0.0, "HISS": 0.0, "r²SCAN": 0.05}, "emitted_light_eV": {"DD-r²SCAN": 0.08}, "absorbed_light_that_frees_the_carrier_eV": {"HSE06": 2.24, "DD-r²SCAN": 2.68, "HISS": 2.7, "r²SCAN": 2.01}, "doubts_on_the_cross_section": "With the coupling at O_N–Zr_Al(0) instead, HSE06 gives 1.3e-16 cm².", "direct_multiphonon_cross_section_at_300_K_cm²": {"HSE06": 2.4e-15, "DD-r²SCAN": 4.7e-14, "HISS": 7.9e-14, "r²SCAN": 3.8e-16}, "its_range_among_the_hybrids_in_decades": 1.5, "in_HSE06": {"coupling_eV_per_u½Å": 0.041, "coupling_taken_at": "O_N–Zr_Al(-1)", "Sommerfeld_factor_at_300_K": 1.0, "coefficient_at_300_K_cm³_per_s": 5.2e-08, "cross_section_cm²": {"150 K": 2.5e-16, "450 K": 5.5e-15}, "its_activation_energy_near_300_K_eV": 0.07}}, "hole_capture": {"reaction": "O_N–Zr_Al(-1) + h⁺ → O_N–Zr_Al(0)", "centre": "attractive", "energy_released_eV": {"HSE06": 4.69, "DD-r²SCAN": 5.3, "HISS": 5.29, "r²SCAN": 4.2}, "barrier_on_the_curves_eV": {"HSE06": "over 2.5", "DD-r²SCAN": "over 2.5", "HISS": "over 2.5", "r²SCAN": "over 2.5"}, "Marcus's_barrier_eV": {"HSE06": 2.24, "DD-r²SCAN": "over 2.5", "HISS": "over 2.5", "r²SCAN": 1.86}, "emitted_light_eV": {"HSE06": 3.36, "DD-r²SCAN": 3.96, "HISS": 3.92, "r²SCAN": 2.89}, "its_width_at_0_K_eV": {"HSE06": 0.45, "DD-r²SCAN": 0.46, "HISS": 0.46, "r²SCAN": 0.45}, "absorbed_light_that_frees_the_carrier_eV": {"DD-r²SCAN": 6.57}, "doubts_on_the_cross_section": "In HSE06 the capture releases over three times its relaxation energy, where one vibration gives far too little, and other routes usually take over. An attractive centre often captures much faster through its hydrogen-like states.", "direct_multiphonon_cross_section_at_300_K_cm²": {"HSE06": "under 1e-24", "DD-r²SCAN": "under 1e-24", "HISS": "under 1e-24", "r²SCAN": "under 1e-24"}, "in_HSE06": {"coupling_eV_per_u½Å": 0.014, "coupling_taken_at": "O_N–Zr_Al(0)", "Sommerfeld_factor_at_300_K": 16.0}}, "agreement_between_methods": {"the_level_lies": {"in the gap's upper half": "HSE06, DD-r²SCAN, HISS and r²SCAN"}, "the_lower_barrier_on_the_curves_is": {"the electron's": "HSE06, DD-r²SCAN, HISS and r²SCAN"}, "the_electron's_capture_is": {"not inverted": "HSE06, HISS and r²SCAN", "inverted": "DD-r²SCAN"}, "the_hole's_capture_is": {"inverted": "HSE06, DD-r²SCAN, HISS and r²SCAN"}, "range_of_λ_among_the_hybrids_as_percent_of_its_mean": 8}, "atoms_in_HSE06": {"orbital_that_takes_the_carrier": "By Löwdin's projections at x = 0.44 and one k-point, which can make like atoms differ, it has 46% on Zr1 (mostly d), 20% on Al3 (mostly p) and 8% on O1 (mostly p), and 3% on the half of the atoms that is furthest from the defect.", "bonds_and_near_distances_that_change_most_Å_from_0_to_-1": ["Al4–O1 3.128 → 1.957", "Al3–O1 1.970 → 2.976", "N4–Zr1 2.689 → 2.793", "Zr1–O1 2.205 → 2.106", "Al4–N7 1.895 → 1.991", "N5–Al5 1.898 → 1.830"], "columns": "atom | place at x = 0, in Å from the defect's middle | move to x = 1, in Å | moments at x = 0 and 1, in μB | Bader charges likewise", "nearest_atoms": ["Zr1 | 0.95 -0.55 0.12 | -0.09 0.06 0.01 | 1.04 0.49 | 1.58 1.67", "O1 | -0.95 0.55 -0.12 | 0.10 -0.06 1.01 | 0.09 0.01 | -1.78 -1.76", "Al1 | -2.24 -0.58 0.50 | 0.03 -0.04 0.09 | 0.03 0.02 | 2.50 2.48", "Al2 | -0.62 2.24 0.50 | 0.05 -0.01 0.10 | 0.02 0.02 | 2.50 2.49", "Al3 | -0.55 0.32 -2.04 | 0.04 -0.03 -0.02 | 0.16 0.08 | 2.44 1.52", "N1 | 2.78 0.42 -0.19 | -0.05 -0.02 -0.01 | 0.05 0.03 | -2.35 -2.35", "N2 | 1.03 -2.64 -0.20 | -0.02 0.06 -0.01 | 0.05 0.03 | -2.36 -2.35", "N3 | 0.98 -0.56 2.41 | 0.02 -0.01 0.01 | 0.04 0.01 | -2.38 -2.36", "N4 | 1.05 -0.61 -2.56 | 0.06 -0.04 -0.09 | 0.07 0.03 | -2.55 -2.51", "N5 | -0.56 2.12 2.37 | 0.02 0.15 0.14 | 0.00 0.00 | -2.48 -2.47", "N6 | -2.12 -0.57 2.37 | -0.12 -0.10 0.13 | 0.00 0.00 | -2.48 -2.47", "Al4 | -0.55 0.32 2.97 | -0.06 0.03 -0.14 | 0.02 0.00 | 2.48 2.50", "Al5 | 1.01 3.01 2.96 | 0.03 0.05 0.05 | 0.00 0.00 | 2.48 2.48", "N7 | -0.56 0.33 4.87 | -0.01 0.00 -0.05 | 0.00 0.00 | -2.48 -2.48"]}, "curves_in_HSE06": {"columns": "x | Q in u½Å | the cell's energy in eV above its own minimum, of O_N–Zr_Al(0) | of O_N–Zr_Al(-1). Brackets mark a point that the curve leaves out, as one charge's electrons are changing their state there or before it, and a dash one that wasn't obtained.", "points": ["-0.50 | -2.37 | 2.677 | (3.822)", "-0.40 | -1.92 | 1.462 | (2.633)", "-0.29 | -1.40 | 0.637 | 1.814", "-0.21 | -1.02 | 0.288 | 1.451", "0.00 | 0.00 | 0.000 | 1.047", "0.11 | 0.53 | 0.043 | 0.997", "0.22 | 1.06 | 0.137 | 0.974", "0.33 | 1.59 | 0.246 | 0.926", "0.44 | 2.12 | 0.351 | 0.817", "0.56 | 2.65 | 0.453 | 0.645", "0.67 | 3.18 | 0.561 | 0.438", "0.78 | 3.71 | 0.692 | 0.233", "0.89 | 4.24 | 0.869 | 0.070", "1.00 | 4.78 | 1.132 | 0.000", "1.17 | 5.56 | 1.846 | 0.254", "1.24 | 5.94 | 2.436 | 0.647", "1.33 | 6.36 | 3.465 | 1.468", "1.41 | 6.73 | 4.846 | 2.681"]}, "host_crystal": {"primitive_cell_Å": ["3.1071 0.0000 0.0000", "-1.5536 2.6908 0.0000", "0.0000 0.0000 4.9789"], "supercell_matrix": [[-4, 0, 0], [1, -2, 2], [2, 5, 0]], "nearest_image_Å": 12.4, "means_over_directions_in_r²SCAN": {"optical_permittivity": 4.24, "static_permittivity": 8.23, "mean_longitudinal_optical_phonon_meV": 113}, "masses_of_one_band_and_valley_in_HSE06": {"electron": {"density_of_states": 0.3, "harmonic_mean": 0.3}, "hole": {"density_of_states": 1.6, "harmonic_mean": 0.64}}}, "notes_on_the_results": {"notes_with_values_in_HSE06_unless_they_name_another_method": ["In the search for starts O_N–Zr_Al(0) had another spin within 0.1 eV, so its spin is undecided.", "In O_N–Zr_Al(-1), O has left its site.", "At the other charge's structure O_N–Zr_Al(-1) has a lower electronic state than the one whose values are given: by 0.06 eV in HISS (net spin 3 μB).", "In HSE06, DD-r²SCAN, HISS and r²SCAN an atom moves by over 0.6 Å, so one straight vibration describes the change only roughly."]}, "run_times": ["HSE06 relaxation and search for lower electronic states in our DFT code, 3 runs (160 atoms): 21 to 33 s each on one H100.", "HSE06 in our DFT code: both charges' relaxations, the points of both curves, and the searches for lower electronic states (160 atoms): 229 s on one H100.", "HSE06 relaxation of the perfect supercell, and band edges in the primitive cell, in our DFT code (160 atoms): 10 s on one H200.", "HSE06 electron–phonon couplings with the band edges in our DFT code (160 atoms): 142 s on one H100.", "DD-r²SCAN in our DFT code: both charges' relaxations, the points of both curves, and the searches for lower electronic states (160 atoms): 311 s on one H100.", "DD-r²SCAN relaxation of the perfect supercell, and band edges in the primitive cell, in our DFT code (160 atoms): 15 s on one H200.", "HISS in our DFT code: both charges' relaxations, the points of both curves, and the searches for lower electronic states (160 atoms): 387 s on one H100.", "HISS relaxation of the perfect supercell, and band edges in the primitive cell, in our DFT code (160 atoms): 26 s on one H200.", "r²SCAN in our DFT code: both charges' relaxations, the points of both curves, and the searches for lower electronic states (160 atoms): 1,135 s on 32 vCPUs (AMD EPYC 9755).", "r²SCAN relaxation of the perfect supercell, and band edges in the primitive cell, in our DFT code (160 atoms): 20 s on one H200."]}